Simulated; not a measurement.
{"material": "P2₁/c ZrO₂(110) on graphene", "what": "A dielectric film's permittivity, and the inverse capacitance of its ideal interface, calculated in r²SCAN+rVV10", "check_against_measurements": "The interface capacitance from this method failed its check against measurements, so it is only an ideal, abrupt interface's and shouldn't be taken for a real device's. On six measured capacitors it did worse than guessing, being about 60 m²/F too low for two of amorphous Al₂O₃, for which sapphire stood in, and from 7 too low to 9 too high for the others. The permittivities were far better than guessing, but also missed the bars that were set beforehand: the static one through a few crystals with soft modes, and the electronic one narrowly.", "cell": {"method": "Both lattices are from r²SCAN+rVV10 in VASP, and the channel is strained to fit the film. This is the pair's smallest fit, whose faces needn't be those that would grow. The learned potential PET-MAD, with D3's dispersion, relaxed 32 placings and chose the endings and how the two lie, on a thicker channel that was then cut to one layer. r²SCAN+rVV10 in our DFT code then relaxed the stack to 0.01 eV/Å, within any symmetry that it nearly had, and with the channel's furthest plane of atoms held where that potential left it. The DFT runs have no spin. It wasn't searched for unstable modes, and nothing tests whether the two would react.", "film": {"bulk_lattice_lengths_A": [5.141, 5.22, 5.318], "atoms": 144, "thickness_between_outer_atoms_A": 20.2, "plane_at_the_interface_before_relaxing": "4 Zr and 6 O"}, "channel": {"bulk_lattice_lengths_A": [2.456, 2.456, 6.64], "atoms": 30, "thickness_between_outer_atoms_A": 0.1, "plane_at_the_interface_before_relaxing": "30 C", "strain_in_the_plane": "−0.5% and −0.7%"}, "shortest_distance_across": "2.92 Å, from the channel's C to the film's O"}, "warnings": ["The film meets the channel with a bare cut of its crystal, whose atoms lack neighbours. A real, passivated face may lie further off, and each Å of vacuum adds 11.3 m²/F."], "definitions": "The permittivity is along the film's normal. For a film of thickness t, 1/C per area is t/(ε ε₀) plus this one interface's inverse capacitance, and a capacitor's other interface adds its own. t counts from where the film would begin if all its atoms had the density of its middle, and each Å by which that plane is moved into the film adds 11.29/ε m²/F. A negative value only means that the film acts thinner than t. The added oxide thickness is the same quantity in Å of SiO₂. The channel's quantum capacitance is left out, and is a further term in series, which can be far larger. Here t counts from 2.01 Å above the channel's highest atom. Our DFT code's own output counts t from the input's dielectric_boundary, midway between the two sides, so it prints another value.", "with_relaxed_ions": {"method": "r²SCAN+rVV10, on 6×3 k-points with 0.026 eV of Fermi–Dirac smearing. A charged sheet over the film draws in 3×10¹² electrons per cm², and the values come from a straight line through the potential's change in the film. The ions relax in its field, at 0 K, with the film free along its normal and in shear but clamped in its plane. Constant forces cancel those that the first relaxation left.", "program": "Our DFT code (PAW, 500 eV)", "known_error": "The permittivity was a median of 4% from measurements at room temperature, on 39 crystals, but four of the five measured above 30 came out 18 to 110% too high. The inverse capacitance failed its check, and in trials on about 40 stacks a thicker film, a tighter relaxation or an electrode's finer k-mesh moved it by up to 0.8 m²/F, but for one that then fell into another structure.", "warnings": ["Some of these results are doubtful; see the notes after them."], "errors_from_the_lines_bend_and_any_leak_alone": {"permittivity": 0.4, "inverse_capacitance_m2_per_F": 0.1}, "static_permittivity": 20.8, "inverse_interface_capacitance_m2_per_F": 8.7, "added_oxide_thickness_A": 3.0, "notes_on_the_results": {"warnings": ["The gate stack's results may be inaccurate because the permittivity varies by 2.0% near the middle of the film. Use a thicker film of one material."]}}, "with_frozen_ions": {"method": "r²SCAN+rVV10, on 6×3 k-points with 0.026 eV of Fermi–Dirac smearing. A charged sheet over the film draws in 3×10¹² electrons per cm², and the values come from a straight line through the potential's change in the film. The ions are frozen.", "program": "Our DFT code (PAW, 500 eV)", "known_error": "The permittivity was 5% too high on average, against 36 measured crystals. This inverse capacitance wasn't compared with measurements. A k-mesh twice as fine moved it by up to 0.3 m²/F on ten electrodes. VASP repeated it within 0.5 on five of the six stacks that had a value in both codes.", "errors_from_the_lines_bend_and_any_leak_alone": {"permittivity": 0.01, "inverse_capacitance_m2_per_F": 0.06}, "electronic_permittivity": 4.99, "inverse_interface_capacitance_m2_per_F": 9.4, "added_oxide_thickness_A": 3.3}, "bulk_crystal": {"method": "The dielectric response of the film's bulk crystal in r²SCAN+rVV10, along the film's normal, at 0 K and in a fixed cell", "program": "our DFT code", "known_error": "Against measurements, the electronic value was 5% too high on average (41 crystals). The static one was a median of 5% off (43), but up to 60% too high where a mode is soft, and over three times too high in rutile.", "pressure_at_this_lattice_GPa": -0.6, "static_permittivity": 21.6, "electronic_permittivity": 5.01}, "structure": {"about": "As relaxed above. The first 144 atoms are the film's.", "cell_in_the_plane_A": [[-0.831, 7.28], [-10.636, 0.0]], "symbols": "O O O Zr Zr O O Zr Zr O O O O O O Zr Zr O O Zr Zr O O O O O O Zr Zr O O Zr Zr O O O O O O Zr Zr O O Zr Zr O O O O O O Zr Zr O O Zr Zr O O O O O O Zr Zr O O Zr Zr O O O O O O Zr Zr O O Zr Zr O O O O O O Zr Zr O O Zr Zr O O O O O O Zr Zr O O Zr Zr O O O O O O Zr Zr O O Zr Zr O O O O O O Zr Zr O O Zr Zr O O O O O O Zr Zr O O Zr Zr O O O C C C C C C C C C C C C C C C C C C C C C C C C C C C C C C", "positions_A": "-2.32 0.67 29.15; -4.85 0.76 29.10; -2.04 3.69 29.00; -4.49 6.35 28.78; -3.57 2.42 28.66; -4.65 4.26 28.83; -0.81 6.05 27.62; -0.99 0.58 27.54; -0.99 4.00 27.38; -3.45 6.44 27.15; -5.03 2.31 27.07; -2.39 2.22 26.95; -2.18 4.42 25.60; -4.83 4.51 25.52; -1.84 7.44 25.44; -3.63 2.74 25.28; -3.55 6.17 25.09; -3.67 0.70 24.89; -0.05 2.46 24.09; -0.94 4.28 23.83; -0.08 0.44 23.65; -2.71 3.06 23.51; -4.99 5.96 23.39; -2.33 6.00 23.36; -1.35 0.90 21.96; -4.01 0.97 21.91; -0.95 3.84 21.80; -3.61 6.47 21.68; -2.72 2.63 21.49; -3.61 4.46 21.19; -5.38 6.20 20.48; -0.12 0.75 20.19; -5.38 4.19 19.99; -2.72 6.83 19.87; -4.15 2.42 19.77; -1.49 2.47 19.72; -1.35 4.65 18.33; -4.00 4.71 18.27; -0.11 0.30 18.17; -2.77 2.93 18.05; -2.72 6.38 17.86; -2.77 0.93 17.56; -4.55 2.66 16.85; -5.43 4.49 16.55; -4.54 0.66 16.36; -1.88 3.29 16.24; -4.14 6.16 16.13; -1.48 6.23 16.08; -0.51 1.13 14.68; -3.16 1.17 14.65; -5.44 4.06 14.54; -2.75 6.68 14.39; -1.89 2.85 14.21; -2.78 4.67 13.95; -4.49 6.43 13.15; -4.60 0.96 12.95; -4.52 4.39 12.76; -1.83 6.98 12.60; -3.32 2.62 12.52; -0.66 2.70 12.44; -0.45 4.91 11.10; -3.13 4.82 10.98; -4.70 0.69 10.89; -1.86 3.13 10.67; -1.85 6.55 10.51; -2.02 1.08 10.40; -3.52 2.87 9.23; -4.59 4.70 9.39; -3.67 0.79 9.24; -0.81 3.44 9.04; -3.32 6.36 8.95; -0.52 6.44 8.90; -7.64 0.67 29.15; -10.16 0.76 29.10; -7.36 3.69 29.00; -9.81 6.35 28.78; -8.89 2.42 28.66; -9.97 4.26 28.83; -6.13 6.05 27.62; -6.31 0.58 27.54; -6.31 4.00 27.38; -8.77 6.44 27.15; -10.35 2.31 27.07; -7.71 2.22 26.95; -7.50 4.42 25.60; -10.15 4.51 25.52; -7.16 7.44 25.44; -8.95 2.74 25.28; -8.87 6.17 25.09; -8.99 0.70 24.89; -5.37 2.46 24.09; -6.26 4.28 23.83; -5.40 0.44 23.65; -8.03 3.06 23.51; -10.31 5.96 23.39; -7.64 6.00 23.36; -6.67 0.90 21.96; -9.33 0.97 21.91; -6.27 3.84 21.80; -8.93 6.47 21.68; -8.04 2.63 21.49; -8.92 4.46 21.19; -10.70 6.20 20.48; -5.44 0.75 20.19; -10.70 4.19 19.99; -8.04 6.83 19.87; -9.47 2.42 19.77; -6.81 2.47 19.72; -6.66 4.65 18.33; -9.32 4.71 18.27; -5.43 0.30 18.17; -8.09 2.93 18.05; -8.03 6.38 17.86; -8.09 0.93 17.56; -9.86 2.66 16.85; -10.75 4.49 16.55; -9.86 0.66 16.36; -7.20 3.29 16.24; -9.46 6.16 16.13; -6.80 6.23 16.08; -5.83 1.13 14.69; -8.48 1.16 14.65; -10.76 4.06 14.53; -8.07 6.68 14.40; -7.21 2.85 14.21; -8.10 4.67 13.96; -9.81 6.43 13.15; -9.92 0.96 12.94; -9.84 4.39 12.76; -7.14 6.98 12.61; -8.64 2.62 12.52; -5.97 2.70 12.44; -5.77 4.90 11.10; -8.45 4.82 10.99; -10.01 0.69 10.88; -7.17 3.13 10.67; -7.17 6.55 10.52; -7.34 1.08 10.40; -8.83 2.87 9.23; -9.91 4.70 9.40; -8.98 0.78 9.24; -6.13 3.45 9.03; -8.63 6.36 8.96; -5.85 6.44 8.91; -2.16 2.90 6.06; -2.71 1.61 6.10; -4.39 3.87 6.07; -4.96 2.58 6.09; -6.63 4.84 6.03; -7.19 3.55 6.04; -1.88 0.47 6.06; -3.27 6.46 6.03; -4.12 1.45 6.11; -4.68 0.15 6.07; -6.35 2.42 6.06; -6.91 1.12 6.07; -8.59 3.39 6.04; -9.15 2.10 6.06; -10.84 4.36 6.01; -0.76 3.06 6.03; -2.43 5.33 6.02; -2.99 4.04 6.06; -4.67 6.30 6.03; -5.23 5.01 6.04; -6.91 7.27 6.05; -7.47 5.97 6.02; -8.32 0.96 6.07; -9.71 6.94 6.02; -10.56 1.93 6.05; -0.48 0.64 6.04; -8.87 5.81 6.00; -9.43 4.52 6.01; -11.11 6.78 6.00; -1.04 5.49 6.00"}, "run_times": ["structure search with the learned potential PET-MAD and D3 (264 atoms): 1,165 s on 16 vCPUs (AMD EPYC).", "r²SCAN+rVV10 relaxation of the stack in our DFT code (174 atoms): 797 s on 32 vCPUs (AMD EPYC).", "r²SCAN+rVV10 gating of the stack with frozen ions in our DFT code (174 atoms): 592 s on 32 vCPUs (AMD EPYC).", "r²SCAN+rVV10 gating of the stack with relaxed ions in our DFT code (174 atoms): 3,772 s on 60 vCPUs (Intel Xeon).", "r²SCAN+rVV10 dielectric response of the bulk crystal in our DFT code (12 atoms): 55 s on 16 vCPUs (AMD EPYC)."]}